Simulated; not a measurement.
{"material": "amorphous Fe₆₂Zr₂₀P₁₈", "nominal_atomic_percent": {"Fe": 62.0, "P": 18.0, "Zr": 20.0}, "how_its_cells_were_made": "The learned potential PET-OMat-S 1.0 cooled 4 melts of about 100 atoms (starting temperature 2000 to 2100 K) at 22 to 23 K/ps, with its pressure corrected to DFT's, to 45% of their starting temperature, and then to 300 K in a few ps. VASP, in r²SCAN at one k-point, with collinear spin from a ferromagnetic start, then relaxed each glass's atoms and volume at 0 K. So fast a quench leaves more disorder than a real glass has, and the composition may really crystallise or unmix.", "cell": "Number 3 of 4. One cell's values scatter about the glass's.", "atoms_in_the_cell": {"Fe": 62, "P": 18, "Zr": 20}, "structure": {"method": "A learned potential's quench, relaxed in r²SCAN by VASP.", "cubic_cell_side_angstrom": 11.208, "positions_angstrom": {"Fe": [[2.59, 1.71, 10.22], [0.27, 8.79, 0.43], [0.05, 10.53, 6.87], [0.53, 0.07, 11.05], [1.02, 3.64, 2.29], [0.33, 7.71, 2.95], [7.75, 0.79, 4.46], [2.34, 4.19, 9.65], [1.31, 1.77, 3.78], [2.36, 0.25, 7.73], [3.97, 2.48, 8.11], [4.28, 5.29, 8.39], [2.82, 10.03, 1.31], [4.38, 1.15, 0.75], [9.65, 1.94, 10.4], [6.09, 3.57, 8.46], [8.36, 7.36, 7.39], [5.22, 6.66, 4.46], [8.94, 5.37, 6.17], [9.31, 9.03, 1.55], [1.62, 6.79, 5.29], [0.7, 1.85, 6.25], [4.25, 10.34, 6.58], [10.06, 5.16, 10.32], [0.55, 2.97, 10.97], [10.52, 0.72, 4.71], [1.87, 11.03, 5.25], [9.58, 10.65, 9.53], [6.32, 5.85, 6.5], [10.21, 6.94, 5.0], [5.93, 0.89, 7.04], [4.62, 3.11, 10.32], [1.67, 3.99, 4.72], [6.34, 6.7, 8.85], [3.37, 9.47, 8.6], [0.2, 0.86, 8.85], [10.91, 8.03, 7.02], [7.59, 7.53, 5.22], [5.22, 4.13, 4.23], [9.39, 11.14, 0.57], [4.61, 0.41, 9.16], [4.14, 7.61, 6.87], [2.06, 8.98, 6.74], [5.55, 1.52, 3.06], [7.13, 10.21, 5.99], [0.21, 5.17, 6.19], [8.24, 2.17, 1.63], [3.21, 0.41, 3.19], [7.08, 11.19, 1.78], [5.33, 10.9, 4.53], [8.09, 3.74, 10.83], [2.25, 4.17, 7.08], [10.72, 1.74, 1.69], [2.9, 3.64, 0.71], [9.89, 4.09, 1.34], [0.86, 9.51, 9.04], [8.09, 5.12, 8.61], [11.08, 5.44, 3.34], [9.8, 6.54, 1.21], [1.95, 1.46, 1.37], [2.42, 8.41, 10.64], [3.59, 5.59, 5.78]], "P": [[7.25, 2.91, 3.57], [4.88, 3.91, 6.53], [8.15, 2.71, 8.64], [0.68, 8.93, 4.93], [6.17, 4.88, 10.28], [7.75, 9.59, 11.03], [4.88, 10.48, 2.27], [9.08, 9.51, 7.5], [2.78, 10.72, 10.39], [5.57, 8.69, 5.44], [4.32, 7.64, 9.2], [2.32, 7.83, 1.65], [9.05, 7.54, 3.13], [1.7, 2.41, 8.27], [3.4, 2.88, 2.88], [9.26, 0.15, 2.8], [10.28, 6.06, 8.09], [5.56, 6.26, 2.25]], "Zr": [[0.6, 10.5, 2.67], [5.1, 9.45, 11.08], [7.8, 5.41, 3.54], [1.79, 6.72, 8.42], [0.97, 5.85, 0.49], [6.6, 8.65, 2.94], [6.96, 1.02, 10.32], [10.06, 3.15, 4.28], [4.0, 6.09, 11.19], [9.7, 7.98, 9.8], [10.57, 3.52, 8.15], [9.04, 0.8, 7.09], [2.99, 5.62, 2.99], [9.37, 9.56, 4.77], [6.47, 9.43, 8.38], [7.37, 6.76, 0.39], [5.74, 3.7, 1.46], [3.63, 1.91, 5.42], [7.39, 3.24, 6.12], [3.26, 8.83, 4.01]]}}, "density": {"method": "The volume that VASP's r²SCAN gave after the learned potential's quench.", "known_error": "Against 31 measured amorphous metals it was 3% high on average, and its root-mean-square error in a change was 9%.", "g_per_cm3": 6.89}}